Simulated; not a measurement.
{"formula": "InP", "space_group": "P6_3mc", "property": "quasiparticle band gap", "method": {"name": "G₀W₀ from r²SCAN, without phonons or spin–orbit coupling, but for the values that name the coupling", "program": "dft", "known_error": "In our tests on 16 semiconductors with heavy atoms, none an oxide, G₀W₀ from r²SCAN missed the measured band gap by 0.2 eV on average without spin–orbit coupling, and by 0.13 with it."}, "notes": ["For the gap with spin–orbit coupling, each band edge is moved as the coupling moves it in r²SCAN.", "The DFT code gives the quasiparticle levels, and our own scripts extrapolate them in plane waves and k-points and interpolate them onto a denser mesh of k-points."], "structure": {"cell": {"a": 4.155, "c": 6.82}, "sites": [["In", "2b", "1/3", "2/3", 0], ["P", "2b", "1/3", "2/3", 0.3745]], "relaxed_in": "r²SCAN+rVV10", "starting_structure": "a calculated one from the Open Quantum Materials Database"}, "values": {"band_gap_eV": 1.53, "gap_type": "direct", "valence_top_at": "Γ", "conduction_bottom_at": "Γ", "least_direct_gap_eV": 1.53, "numerical_error_eV": 0.06, "quasiparticle_weight_at_valence_top": 0.76, "quasiparticle_weight_at_conduction_bottom": 0.79, "gap_between_the_same_states_in_r²SCAN_eV": 1.16, "gap_between_the_same_states_with_bare_exchange_eV": 6.2, "band_gap_with_spin_orbit_eV": 1.5, "least_direct_gap_with_spin_orbit_eV": 1.5}, "measured": ["Measured on InP (P63mc): band gap 1.42 eV (nanostructure, 300 K, photoluminescence)."], "ground_state": {"method": "r²SCAN+rVV10", "program": "dft", "energy_above_hull_meV_per_atom": 0, "band_gap_eV": 1.13, "magnetic_order": "none"}, "notes_on_the_results": {"notes": ["G₀W₀ starts from r²SCAN without rVV10, whose gap on this structure is 1.16 eV.", "On 144 k-points, with the screening and the empty bands cut off at 100 eV, G₀W₀'s gap is an unconverged 1.50 eV. Extrapolating the mesh, from 75 and 144 points, changes that by +0.03 eV. Extrapolating the basis, by runs with harder PAW files and cutoffs of up to 400 eV on a coarser mesh, and by a remainder that is fitted to higher cutoffs in small cells, changes it by 0.00 eV. The numerical error is about ±0.06 eV, mostly from the basis."]}, "run_times": {"this_property": ["G₀W₀@r²SCAN quasiparticle energies with their ground state, 6 runs (4 atoms): from 3 s (2×2×2 k-mesh, 250 bands, 100 eV screening cutoff) to 53 s (2×2×2 k-mesh, 1,878 bands, 400 eV screening cutoff) on 4 vCPUs (AMD EPYC), summing to 2.0 min.", "r²SCAN+rVV10 single point with band energies (4 atoms, 144 k-points, bands at 22 k-points): 6 s on 4 vCPUs (Intel Xeon Platinum 8488C).", "r²SCAN single point, 2 runs (4 atoms): 5 s (144 k-points) and 6 s (486 k-points) on 4 vCPUs (AMD EPYC).", "r²SCAN single point with band energies, 2 runs (4 atoms, 144 k-points): 8 s (bands at 64 k-points) and 9 s (bands at 3 k-points) on 4 vCPUs.", "r²SCAN+SOC single point with band energies (4 atoms, 144 k-points, with a search for the band edges over many further k-points): 7 s on 4 vCPUs (AMD EPYC).", "Together these used 11 vCPU-minutes."]}}